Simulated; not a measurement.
{"formula": "AgTaWO6", "space_group": "R3", "property": "large polarons", "method": {"name": "r²SCAN, by Fröhlich's model and Feynman's solution of it, from the band masses, the Born charges and the vibrations at Γ", "program": "dft", "known_error": "In our tests on six simple semiconductors and halides, the electrons' coupling lay within 20% of the value that follows from measurements in five (listed by Devreese, arXiv:cond-mat/0004497) and was half of it in CuCl (whose measured phonon we took from memory), and holes, edges of d or f bands and compounds of Pb, Bi or Po weren't tested."}, "notes": ["Spin–orbit coupling is left out. Where an edge is made of the levels of Ta or W, other than s levels, it can change that carrier's mass severalfold, and the other values change with the mass.", "Masses are in electron masses, at the polar phonons' energy from each band edge, and α is the Fröhlich coupling. The model leaves out short-range forces, which can trap a carrier whatever its α.", "Here k is in the reciprocal vectors of the cell that is given.", "The remaining notes are on the crystal's structure and ground state.", "r²SCAN puts Cu's and Ag's filled d levels too high, so such a compound's gap is typically 0.8 to 1.5 eV too narrow, and can close.", "With spin–orbit coupling a gap in r²SCAN is usually too narrow, so it needn't be nearer the real one than the gap without."], "values": {"electron_frohlich_coupling": null, "electron_polaron_binding_meV": null, "electron_polaron_mass_m_e": null, "hole_frohlich_coupling": 3.69, "hole_polaron_binding_meV": 303, "hole_polaron_mass_m_e": 8.6, "mean_longitudinal_polar_phonon_meV": 78}, "structure": {"cell": {"a": 5.444, "c": 13.562}, "sites": [["Ag", "3a", 0, 0, 0], ["Ta", "3a", 0, 0, 0.2574], ["W", "3a", 0, 0, 0.7561], ["O", "9b", 0.0035, 0.462, 0.4923], ["O", "9b", 0.1174, 0.777, 0.329]], "relaxed_in": "r²SCAN", "starting_structure": "a calculated one, made by putting other elements into a structure from the Materials Project or the Crystallography Open Database and relaxing it with the learned potential PET-OMat"}, "ground_state": {"method": "r²SCAN", "program": "dft", "energy_above_hull_meV_per_atom": 26, "magnetic_order": "none"}, "notes_on_the_results": {"notes": ["ε∞ is 5.71 and ε₀ is 59.2, and 1/ε∞ − 1/ε₀, as a mean over directions, is 0.158. The longitudinal polar modes that screen most lie between 49 and 107 meV.", "Electrons, at Γ: the conductivity mass is 0.84, and α uses ⟨√m⟩² = 1.1, over 2 bands. Summed over the polar modes, α is 2.32, and with a mean phonon of 77 meV the length √(ħ/2mω) is 6.5 Å. The polaron is bound by 186 meV, and its mass is 1.4. The bands' mixing, which is left out, would make the polaron heavier. By direction and band, the masses run from about 0.40 to 16 or more, so one mass stands for them only roughly. The conductivity mass and the polaron's mass are unsure, since they depend on how the band is interpolated and averaged between the calculated directions. The band is no ellipsoid, and by a rough estimate its warping could change the polaron's mass by over a fifth. None of these numbers for the electrons counts as a value, since in some directions their band turns back short of the energy at which its mass is fitted, so that the fitted masses jump from one direction to the next, and since in r²SCAN another valley at the zone-boundary point k = (0, 0.5, 1), or a flat stretch of the band, lies within 0.05 eV of their edge, and the model leaves that out.", "Holes, at a point near k = (0.52, −0.01, 0.13): the conductivity mass is 2.6, and α uses ⟨√m⟩² = 2.9. Summed over the polar modes, α is 3.69, and with a mean phonon of 78 meV the length √(ħ/2mω) is 4.1 Å. The polaron is bound by 303 meV, and its mass is 8.6. With the band's anisotropy, the coupling adds to the polaron's mass, to first order, as α = 4.98 would in a round band. By direction and band, the masses run from about 1.3 to 47 or more, so one mass stands for them only roughly. So heavy a carrier, with so short a length, may really be a small polaron, which this model doesn't describe. The band is no ellipsoid, and by a rough estimate its warping could change the polaron's mass by a tenth to a fifth.", "Each band within 0.12 eV of an edge is calculated out to 0.4 Å⁻¹ from it, and interpolated smoothly between the calculated directions. The conductivity mass is from the carriers' mean squared speed in those bands, by Boltzmann's weights. Their kT is set to two fifths of the phonons' energy, so that a parabolic band's current would be carried at that energy.", "For the coupling and the range of masses, a band is taken as a parabola in each direction, which understates α and the polaron's mass where it flattens further out. Where it doesn't reach the phonons' energy, the parabola is fitted where it comes nearest to that, and is rough. In the coupling, a split-off band counts by its Boltzmann factor at 300 K, or is left out if it's over 0.04 eV away and flat in some direction. A polaron's mass is the conductivity mass times the factor that Feynman's whole solution gives for the ellipsoid that best fits its band."]}, "run_times": {"this_property": ["r²SCAN DFPT Γ-point phonons, permittivity and Born charges with their ground state (9 atoms, 5×5×5 k-mesh, further k-points of its own for the field's response): 28 s on 16 vCPUs (AMD EPYC).", "r²SCAN DFPT Γ-point phonons with their ground state (9 atoms, 8×8×8 k-mesh): 46 s on 16 vCPUs (AMD EPYC).", "r²SCAN single point with band energies, 5 runs (9 atoms, 98 k-points): from 6 s (bands at 9 k-points) to 15 s (bands at 77 k-points) on 4 vCPUs (AMD EPYC), summing to 42 s.", "r²SCAN single point with band energies (9 atoms, 98 k-points, bands at 393 k-points): 17 s on 16 vCPUs (AMD EPYC).", "r²SCAN single point with band energies (9 atoms, 98 k-points, bands at 393 k-points): 42 s on 4 vCPUs (Intel Xeon).", "Together these used 30 vCPU-minutes."]}}